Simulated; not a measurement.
{"formula": "Th3Ga2", "space_group": "P4/mbm", "property": "magnetic ground state among collinear orders", "method": {"name": "r²SCAN", "program": "dft", "known_error": "On metals with no moment on V to Ni or in an f shell in our tests, it told rightly whether a magnet has a net moment or is an antiferromagnet in 4 of 7, gave moments to 7 of 18 that have no magnetic order, and made weak magnets' moments several times too large. Its competing phases and elements may have used one too. Put on one zero, their energies agreed within 0.13 meV per atom in nine of ten, but about one magnetic run in fifty ended in another state."}, "notes": ["The moments are spins alone, and a site's is that within a sphere whose radius is about 0.4 of its atom's shortest bond.", "A label such as Th1 counts that element's sites, in the structure's order.", "The values with spin–orbit coupling rest on a further run, with no atom moved and the spins started along c. All the others leave it out.", "The polarisation is averaged over about 0.1 eV."], "caution": "Some of these results are doubtful; see the notes after them.", "values": {"magnetic_order": "ferromagnetic", "kind_of_order_is_decided_in_this_method": false, "net_moment_μB_per_formula_unit": 1.25, "magnetisation_T": 0.11, "site_moments_μB": {"Th1": 0.23, "Th2": 0.15}, "spin_polarisation_at_fermi_level_percent": 5, "with_spin_orbit": {"sizes_of_spin_moments_μB": {"Th": 0.15}, "net_spin_moment_μB_per_formula_unit": 1.11}, "without_it_on_the_same_k_points": {"sizes_of_spin_moments_μB": {"Th": 0.18}, "net_spin_moment_μB_per_formula_unit": 1.31}, "list_of_orders": [{"order": "parallel spins", "energy_meV_per_magnetic_atom": 0}, {"order": "no moments", "energy_meV_per_magnetic_atom": 2.3}, {"order": "spins opposed in half of the Th1–Th1 pairs at 4.28 Å", "energy_meV_per_magnetic_atom": 3.0}]}, "structure": {"cell": {"a": 7.97, "c": 4.284}, "sites": [["Th", "2a", 0, 0, 0], ["Th", "4h", 0.1773, 0.6773, 0.5], ["Ga", "4g", 0.3836, 0.8836, 0]], "relaxed_in": "r²SCAN", "starting_structure": "a measured one from the Crystallography Open Database"}, "ground_state": {"method": "r²SCAN", "program": "dft", "energy_above_hull_meV_per_atom": 29}, "notes_on_the_results": {"notes": ["By their coarse meshes of k-points, the list's energies can be several meV off.", "Learned potentials relaxed some other structures of this formula and put them higher, and DFT didn't calculate them, so one may still be lower.", "The magnetic order is undecided, since the lowest states are too close to rank with confidence. One of them has no moments, and the values are for another. DFT often gives a metal weak moments that the real one lacks, so this one's may not be real.", "This is the lowest state found from eight collinear starts. The list's distances and energies, per Th, are from rougher runs with fewer k-points, on the structure relaxed from parallel spins. With the two compared states relaxed and with the full k-points, the best other state lies 2.4 meV per Th higher."]}}